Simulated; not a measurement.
{"formula": "Mg2RuIn", "space_group": "Immm", "property": "optical response and colour of a metal", "method": {"name": "r²SCAN", "program": "our DFT code", "known_error": "In our tests on 21 metals, its reflectance near 633 nm missed the measured one by 4 percentage points in the median, but by 19 to 28 in copper, TiN and AuAl₂, and in an earlier test by 38 in VN."}, "notes": ["The spectrum is that of independent particles, without local fields or spin–orbit coupling. The free electrons' damping isn't calculated, but taken as 0.1 eV. The transitions between bands are smeared by 0.1 eV, and their lifetimes, which would smooth peaks and dips, are left out.", "A reflectance is a flat surface's at normal incidence, and the colour is that of its mirror reflection in daylight. They and ε are means over polarisations. The film is free-standing and has that mean ε, and the sunlight is AM1.5G. The sphere is far smaller than the wavelength, and a value for a range is a mean over photon energy. The dip is the lowest clear local minimum from 390 to 750 nm, and its place is only rough.", "The lowest plasmon is taken as the first energy at which ε₁ rises through zero with an ε₂ under 2, or under 5 if that zero is sharp. The strongest peak of energy loss can lie far higher. Over 8 eV ε₁ often grazes zero, so the plasmon can be many eV wide, and another zero could have counted. Its energy hasn't been tested against measurement."], "values": {"unscreened_plasma_energy_of_free_electrons_eV": 4.04, "least_unscreened_plasma_energy_over_polarisations_eV": 2.74, "polarisation_of_plasmon_and_onset": "along b", "lowest_plasmon_eV": 13.83, "interband_onset_eV": null, "reflectance_percent": {"450 nm": 45, "550 nm": 39, "633 nm": 41, "650 nm": 42}, "permittivity_at_633_nm": {"ε1": 4.3, "ε2": 11}, "dip_in_reflectance": {"wavelength_nm": 550, "reflectance_percent": 39}, "interband_ε2": {"0.5 eV": 32, "0.75 eV": 36, "1 eV": 27, "1.25 eV": 19, "1.5 eV": 14, "2 eV": 11, "3 eV": 17, "5 eV": 8.6}, "colour_CIELAB": {"L*": 70, "a*": 2, "b*": -5, "C*": 5}, "sunlight_absorbed_by_an_opaque_piece_percent": 50, "daylight_through_a_10_nm_film_percent": 36, "width_of_hyperbolic_range_eV": 0.0, "absorption_of_a_small_sphere_in_water_um2_per_um3": {"400 to 700 nm": 11, "700 to 1350 nm": 7.7}, "mean_interband_ε2_from_800_to_2500_nm": 26}, "structure": {"cell": {"a": 3.347, "b": 4.524, "c": 9.404}, "sites": [["Mg", "4i", 0, 0, 0.2254], ["Ru", "2b", 0, 0.5, 0.5], ["In", "2d", 0.5, 0, 0.5]], "relaxed_in": "r²SCAN", "starting_structure": "a calculated one from the Alexandria database"}, "ground_state": {"method": "r²SCAN", "program": "our DFT code", "energy_above_hull_meV_per_atom": 48, "magnetic_order": "none"}, "repeats": [{"of": "a metal's optical spectrum", "report": ["Where the record gives no value, any figure that this repeat has for it isn't a value either.", "Optical spectrum by independent particles, in VASP with r²SCAN, on the structure that r²SCAN relaxed in our DFT code, without local fields or spin–orbit coupling. It takes from our DFT code what the highest bands add to ε₁. The free electrons' damping isn't calculated, but taken as 0.1 eV. VASP smears the transitions by 0.23 eV, against 0.1 in our DFT code, so more of the lowest ones' absorption can show at 0.5 eV.", "The free electrons' plasma energy is 4.03 eV (3.9 along a, 5.1 along b and 2.8 along c). The plasmon is given for light polarised along b, where the crystal conducts best. That polarisation's ε₁ first rises through zero at 1.61 eV, but with an ε₂ of 11 that is too damped to count as a plasmon. The lowest zero that is sharp, or has little loss, is the plasmon at 13.78 eV.", "The transitions between bands give a mean ε₂ of 31 at 0.5 eV, 26 at 1 eV, 11 at 2 eV, 18 at 3 eV and 8.7 at 5 eV. Up to 8 eV, it has peaks of 33 at 0.7 eV and 22 at 3.3 eV. For light polarised along b, their ε₂ is already over 1 at 0.3 eV, the lowest energy that is looked at, so no onset is given. A clear window, in which it stays under 1 just above the plasmon, is looked for only where the plasmon lies under 5 eV.", "At 633 nm (1.96 eV) the mean ε is 4.8 + 11i, which carries no surface plasmon at this wavelength, so that the quality −ε₁/ε₂ counts as 0, and a flat surface reflects 41%, as a mean over polarisations. By axis, ε is 10 + 8.3i along a, 5.8 + 10i along b and −1.8 + 15i along c. By axis it reflects 35% along a, 36% along b and 51% along c, a contrast of 16 points.", "It reflects 45% at 450 nm, 41% at 550 nm and 41% at 650 nm, with a dip to 40% at 585 nm. In daylight that is a lightness L* of 70, with a* = 1 (red is positive and green negative) and b* = −4 (yellow is positive and blue negative), for a chroma of 4.", "An opaque piece absorbs 50% of sunlight (AM1.5G), and a free film 10 nm thick, with its ε averaged over directions, would pass 35% of daylight.", "A sphere of it in water, far smaller than the wavelength, has a cross-section for absorption, in μm² for each μm³, of 11 from 400 to 700 nm and 7.5 from 700 to 1350 nm, as means over photon energy. It has no strong, clear peak between 0.5 and 5 eV, but rises to 60 by 5 eV. The sphere's plasmon needs ε₁ near −3.5 and a small ε₂.", "From 800 to 2500 nm the transitions between bands give a mean ε₂ of 25. Within that range their ε₂ is 31 at 0.5 eV, 32 at 0.75 eV, 26 at 1 eV, 19 at 1.25 eV and 15 at 1.5 eV.", "From 0.31 eV to 2.08 eV, ε₁ is negative for one polarisation and positive for another, and that is the widest of several such stretches. But to count as hyperbolic it has to be larger in size than ε₂ in both, and no such range is 0.05 eV wide. Within that stretch it comes nearest at 0.46 eV, where ε is −45 + 25i along a, −84 + 50i along b and 31 + 59i along c.", "These values are from the mean of the spectra on several k-meshes, whose plasma energies are 4.0, 4.0 and 4.1 eV."]}], "notes_on_the_results": {"notes": ["The free electrons' plasma energy is 4.04 eV (3.9 along a, 5.1 along b and 2.7 along c). The plasmon is given for light polarised along b, where the crystal conducts best. That polarisation's ε₁ first rises through zero at 1.60 eV, but with an ε₂ of 10 that is too damped to count as a plasmon. The lowest zero that is sharp, or has little loss, is the plasmon at 13.83 eV.", "Up to 8 eV, the mean ε₂ of the transitions between bands has local peaks of 37 at 0.7 eV and 25 at 3.2 eV. For light polarised along b, the ε₂ of the transitions between bands is already over 1 at 0.3 eV, the lowest energy that is looked at, so no onset is given. A clear window, in which it stays under 1 just above the plasmon, is looked for only where the plasmon lies under 5 eV.", "At 633 nm, by axis, ε is 9.9 + 8.6i along a, 6.0 + 9.8i along b and −3.1 + 15i along c. Depending on the polarisation, it reflects 35% along a, 36% along b and 53% along c, a contrast of 18 points.", "The absorption of a small sphere of it in water has no strong, clear peak between 0.5 and 5 eV, but rises to 61 μm² per μm³ by 5 eV. The sphere's plasmon needs ε₁ near −3.5 and a small ε₂.", "From 1.00 eV to 2.15 eV, ε₁ is negative for one polarisation and positive for another, and that is the widest of several such stretches. But to count as hyperbolic it has to be larger in size than ε₂ in both, and no such range is 0.05 eV wide. Within that stretch it comes nearest at 1.29 eV, where ε is 4.5 + 9.7i along a, −6.8 + 14i along b and −9.3 + 34i along c."]}, "run_times": {"this_property": ["Our DFT code, r²SCAN single point with independent-particle optics (4 atoms, 960 k-points, 480-point k-mesh for the optics, 52 bands, k·p interpolation between the k-points): 99 s on 4 vCPUs (Intel Xeon)."]}}